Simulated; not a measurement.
{"formula": "PbZnCo2F8", "space_group": "P2/m", "property": "magnetic ground state among collinear orders", "method": {"name": "r²SCAN+U (U = 2.3 eV on Co)", "program": "dft", "known_error": "On oxides and halides with a U in our tests, it told rightly whether a magnet has a net moment or is an antiferromagnet in 158 of 184, missed measured ordered moments by 0.3 μB on average, and gave an order to 10 of 11 that really have none. Its competing phases and elements may have used any of our builds. Put on one zero, their energies agreed within 0.13 meV per atom in nine of ten, but about one magnetic run in fifty ended in another state."}, "notes": ["The moments are spins alone, and a site's is that within a sphere whose radius is about 0.4 of its atom's shortest bond.", "A label such as F2 counts that element's sites, in the structure's order.", "The values with spin–orbit coupling rest on a further run, with no atom moved and the spins started along c. All the others leave it out.", "In our tests on five chlorides and bromides, the gap in r²SCAN with a U was up to 1.5 eV too narrow. We have tested no fluoride, whose gap may be several eV too narrow."], "caution": "Some of these results are doubtful; see the notes after them.", "values": {"magnetic_order": "antiferromagnetic", "kind_of_order_is_decided_in_this_method": true, "net_moment_μB_per_formula_unit": 0.0, "site_moments_μB": {"Co": [2.64, -2.64], "F2": [0.05, -0.05]}, "with_spin_orbit": {"sizes_of_spin_moments_μB": {"Co": 2.63}}, "without_it_on_the_same_k_points": {"sizes_of_spin_moments_μB": {"Co": 2.64}}, "list_of_orders": [{"order": "the ground state's order (spins opposed in none of the Co–Co pairs at 3.14 Å, all at 3.55 Å, all at 4.89 Å and all at 4.93 Å)", "energy_meV_per_magnetic_atom": -4.4}, {"order": "spins opposed in none of the Co–Co pairs at 3.14 Å, all at 3.55 Å, all at 4.89 Å and none at 4.93 Å", "energy_meV_per_magnetic_atom": -4.4}, {"order": "spins opposed in none of the Co–Co pairs at 3.14 Å, all at 3.55 Å, none at 4.89 Å and all at 4.93 Å", "energy_meV_per_magnetic_atom": -4.3}, {"order": "spins opposed in none of the Co–Co pairs at 3.14 Å, all at 3.55 Å, none at 4.89 Å and none at 4.93 Å", "energy_meV_per_magnetic_atom": -3.8}, {"order": "spins opposed in all of the Co–Co pairs at 3.14 Å, all at 3.55 Å, none at 4.89 Å and all at 4.93 Å", "energy_meV_per_magnetic_atom": -3.0}, {"order": "parallel spins", "energy_meV_per_magnetic_atom": 0}]}, "structure": {"cell": {"a": 4.886, "b": 6.694, "c": 4.931, "beta": 91.48}, "sites": [["Pb", "1a", 0, 0, 0], ["Zn", "1b", 0, 0.5, 0], ["Co", "2l", 0.5, 0.2653, 0.5], ["F", "2m", 0.3725, 0, 0.7003], ["F", "2n", 0.3195, 0.5, 0.7123], ["F", "4o", 0.1876, 0.2884, 0.2287]], "relaxed_in": "r²SCAN+U (U = 2.3 eV on Co)", "starting_structure": "a calculated one from the Alexandria database"}, "ground_state": {"method": "r²SCAN+U", "program": "dft", "energy_above_hull_meV_per_atom": 75}, "notes_on_the_results": {"notes": ["By their coarse meshes of k-points, the list's energies can be several meV off.", "Spins are parallel out to 3.14 Å, and opposed in all of the Co–Co pairs at 3.55 Å and in all at 4.89 Å. The spins form (1 1 −1) layers 1.5 to 1.7 Å apart, two up and two down.", "This is the lowest state found from 17 collinear starts. The list's distances and energies, per Co, are from rougher runs with fewer k-points, on the structure relaxed from parallel spins. With the full k-points, and relaxed only where that promised a gain, this state lies 4.4 meV per Co below parallel spins. Relaxing this order promised next to no gain, so its structure is the one to which the parallel start relaxed. The list leaves out further states, from −2.9 up.", "The electrons with a U may settle in several states, and this is the lowest that a search found in this cell."]}}